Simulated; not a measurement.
{"property": "binding of a point defect to a dislocation", "host": "Ge", "host_structure": "diamond-cubic", "dislocation": "90° Shockley partial", "burgers_vector": "1/6⟨112⟩, 2.32 Å long", "line": "⟨110⟩", "glide_plane": "{111}", "form": "glide set, with the double-period reconstruction", "defect": "Zn in place of Ge", "series": ["Substitutes for Ge, and its vacancy, at the 90° Shockley partial (double period) in Ge, by defect", "Zn in place of Ge at the dislocations of Ge, by dislocation", "Substitutional Zn at the 90° Shockley partial (double period) in diamond-cubic elements, by host"], "definition": "The defect's energy in the perfect crystal less that at its best place found at the core, each over the same cell without it, so that a positive value means attraction. The defect is defined by the atoms added and removed, and may take any shape. The main value has the Fermi level at the middle of each method's own gap, and on each side the charge that HSE06 makes stable there, among those found. The cores' own bands keep their filling.", "cell": "A periodic cell of 576 atoms, 16.1 Å long along the line, has two straight dislocations of opposite sign, joined by a ribbon of intrinsic stacking fault. Each lies 20 Å from the nearest other, and the cell was strained to cancel its mean stress, except along the line. One dislocation takes the defect.", "method": "Plane-wave PAW DFT in our DFT code, at 0 K, with no vibrations or spin–orbit coupling. Every run has a cutoff of 330 eV (the middle of its fade, and below the program's default for many elements), with our DFT code's larger frozen core for Ge, and Gaussian smearing of 0.01 eV. r²SCAN relaxed the structures, at its own lattice. The values in HSE06 and a dielectric-dependent r²SCAN hybrid (5.6% exact exchange, which is 1/ε∞ in r²SCAN) are single points on those. Each supercell's energy follows our DFT code's search for lower electronic states, magnetic ones included. The reference is a perfect supercell of 576 atoms with the same length along the line. Forces are under 0.02 eV/Å, at the k-point (¼, ¼, ¼). Charged cells have Kumagai and Oba's correction, with r²SCAN's static permittivity (a mean of 17.7), and the two cells are aligned by the potential at the atoms farthest from the cores. A charge counts only where our own test finds its carriers bound to the defect, and not spread through the cell or along a core. A carrier that only a hybrid's own relaxation would trap is missed.", "search": "At the core the learned potential PET-MAD made 79 relaxations, from unlike sites and from random leaps. At each charge of the main search another learned potential relaxed 59 starts. DFT relaxed 23 structures: the lowest of those and some sites picked for their strain or bonding, and at other charges its own lowest and some with a bond opened. The perfect crystal was searched likewise, with 4 in DFT.", "known_errors": "This kind of calculation missed its small check against measurements. In Si, r²SCAN binds neutral O 44% and neutral B 90% more strongly than measured, and neutral Au 53% more weakly, though measurements average over sites. A weaker check of sites, mostly against images of nitride alloys, passed with 9 of 10: in eight cases in GaN, AlN and diamond (four from one experiment) r²SCAN puts the solute on the observed side of the core, as its size alone would, and in GaN it picks the dislocation that gathers more Al, but not the one that gathers more Mg. Binding energies in other hosts, and the charge levels, are unchecked. In 15 repeats, a cell with 1.8 times the atoms changed r²SCAN's binding by 0.025 eV (3%) on average, and by up to 0.08 eV (20%) for a charged dopant in GaAs. In 5, a longer line changed it by 0.016 eV (1%) on average. In 29 random cases, two searches from different seeds, one twice as wide and neither with exchanges of atoms, gave main values within 0.05 eV in 25. For a vacancy and an interstitial in SiC they differed by 0.6 and 0.7 eV (19 and 66%). In 6 cases the energy at some charge differed by over 0.1 eV, so the other charges and the levels are less sure. On 67 bindings in 14 semiconductors, r²SCAN in VASP differed by 0.024 eV (2%) on average, and at most by 0.18 eV (43%), for Cu in InP. That leaves out five in which VASP ended in another spin state, and those in which it gave no value. In 58 tests of r²SCAN, PBEsol and RPBE on small cells, these settings gave forces within 0.5% of those at 600 eV with the default cores.", "doubts": ["Some of these results are doubtful; see the notes after them."], "charge": {"at_the_core": -2, "in_the_perfect_crystal": -2}, "binding_energy_eV": {"r²SCAN": 0.49, "HSE06": 0.56, "dielectric-dependent r²SCAN hybrid": 0.52}, "agreement": "All find attraction. They span 0.07 eV, or 13% of their mean size.", "by_charge": {"+2": {"r²SCAN at the core": "leaves holes in a band", "r²SCAN in the perfect crystal": "not calculated"}, "0": {"r²SCAN at the core": "4 Ge at 2.43–2.47 Å, 0.0 μB", "r²SCAN in the perfect crystal": "leaves holes in a band"}, "−1": {"r²SCAN at the core": "4 Ge at 2.42–2.47 Å, 1.0 μB", "r²SCAN in the perfect crystal": "leaves holes in a band"}, "−2": {"r²SCAN at the core": "4 Ge at 2.42–2.48 Å, 0.0 μB", "r²SCAN in the perfect crystal": "4 Ge at 2.38 Å, 0.0 μB", "binding_eV": {"r²SCAN": 0.49, "HSE06": 0.56}}}, "charge_levels": {"about": "Transitions between the charges that count, in eV above the perfect crystal's valence edge, so with no shallow, hydrogen-like ones. HSE06 has only the charges that r²SCAN makes stable in or near its gap, at the core or in the crystal. The core's are given only within the window in which the clean core stays neutral, as judged by the clean array's bands and by opening a bond to trap two carriers.", "r²SCAN": {"crystal's_gap": 0.34, "in_the_perfect_crystal": "none found", "window": [0.02, 0.24], "at_the_core": {"0/−2": 0.05}, "binding_eV_with_the_Fermi_level_at_the_window's_ends": [0.55, 0.49]}, "HSE06": {"crystal's_gap": 0.77, "in_the_perfect_crystal": "none found", "window": [0.04, 0.61], "at_the_core": {"0/−2": 0.15}, "binding_eV_with_the_Fermi_level_at_the_window's_ends": [0.79, 0.56]}}, "structures_in_r²SCAN": {"about": "Of the main states. Atoms are given in Å from the guest, with z along the line, and at the core y normal to {111}. The crystal's nearest neighbours are 2.46 Å apart. A Löwdin charge depends on its basis, and suits only a comparison of the two places.", "clean_core": {"period_ang": 8.03, "in_8.03_ang_of_line": {"rings_of_3_4_5_or_7_atoms": {"5": 4, "7": 8}, "atoms_without_their_four_usual_neighbours": {}}, "shortest_and_longest_bonds_ang": {"Ge–Ge": [2.4, 2.58]}, "least_and_greatest_bond_angle_deg": [94, 134]}, "at_the_core": {"ang_from_the_core's_middle": 4.2, "side": "away from the extra half-plane (stretched)", "clean_site's_Voronoi_volume_percent_over_the_crystal's": 7.2, "clean_site's_neighbours": {"Ge": 4}, "electron's_potential_energy_at_the_clean_site_over_the_far_atoms'_eV": -0.17, "nearest_atoms": "4 Ge at 2.42–2.48 Å", "ang_off_its_site": 0.06, "host_atoms_that_moved_over_0.3_bonds": 0, "Lowdin_charge_e": 1.25, "moment_added_to_the_cell_muB": 0.0, "charge_correction_eV": 0.16, "atoms": ["Zn 0.00 0.00 0.00", "Ge 1.33 -0.64 1.91", "Ge 1.37 -0.67 -1.90", "Ge 0.02 2.46 0.00", "Ge -2.36 -0.75 0.14", "Ge 0.23 0.15 -3.96", "Ge 1.66 -3.10 1.86", "Ge -3.51 0.06 -1.90", "Ge 0.22 0.15 4.01", "Ge -1.11 3.43 1.98", "Ge -1.11 3.45 -1.96", "Ge -3.53 0.05 2.13", "Ge 2.32 3.44 0.00", "Ge 0.70 -4.10 -0.26", "Ge 3.65 0.16 2.02", "Ge 3.67 0.18 -2.01", "Ge 1.93 -3.09 -2.11", "Ge -3.07 -3.12 0.42"]}, "in_the_perfect_crystal": {"nearest_atoms": "4 Ge at 2.38 Å", "ang_off_its_site": 0.0, "host_atoms_that_moved_over_0.3_bonds": 0, "Lowdin_charge_e": 1.28, "moment_added_to_the_cell_muB": 0.0, "charge_correction_eV": 0.17, "atoms": ["Zn 0.00 0.00 0.00", "Ge 1.13 -0.80 1.94", "Ge 1.13 -0.80 -1.94", "Ge 0.00 2.38 0.00", "Ge -2.25 -0.80 0.00", "Ge 0.04 -0.03 3.99", "Ge 0.04 -0.02 -3.99", "Ge 2.28 3.29 0.00", "Ge -1.14 3.29 1.97", "Ge -3.48 -0.02 -1.97", "Ge -3.48 -0.02 1.97", "Ge -2.34 -3.24 0.00", "Ge -1.14 3.29 -1.97", "Ge 3.45 -0.03 2.03", "Ge 1.17 -3.24 2.03", "Ge 3.45 -0.03 -2.03", "Ge 1.17 -3.24 -2.03"]}}, "notes_on_the_results": {"doubts": ["Our DFT code warned of gap_may_close in HSE06 and the dielectric-dependent r²SCAN hybrid."]}, "run_times": ["r²SCAN relaxation of the host alone in the dipole's cell, with a search for lower electronic states, in our DFT code (576 atoms): 376 s on 32 vCPUs (AMD EPYC).", "a search of a defect's sites and shapes, with the learned potential PET-MAD, 2 runs (576 atoms): 197 to 312 s each on 16 vCPUs (AMD EPYC).", "r²SCAN relaxation of the defect in the dipole's cell, with a search for lower electronic states, in our DFT code, 23 runs (576 atoms): 419 to 2,467 s each on 32 vCPUs (AMD EPYC, Intel Xeon).", "relaxations with a learned potential, and not DFT, 8 runs (576 atoms): 4 to 10 s each on one shared H100.", "HSE06 single point of the defect in the dipole's cell, with a search for lower electronic states, in our DFT code, 2 runs (576 atoms): 1,325 to 2,167 s each on 60 vCPUs (AMD EPYC).", "HSE06 single point of the host alone in the dipole's cell, with a search for lower electronic states, in our DFT code (576 atoms): 48 s on one H200.", "r²SCAN relaxation of carriers that the clean core traps, in the dipole's cell, with a search for lower electronic states, in our DFT code, 2 runs (576 atoms): 417 to 443 s each on 32 vCPUs (AMD EPYC).", "dielectric-dependent r²SCAN hybrid single point of the defect in the dipole's cell, with a search for lower electronic states, in our DFT code (576 atoms): 68 s on one H100.", "dielectric-dependent r²SCAN hybrid single point of the host alone in the dipole's cell, with a search for lower electronic states, in our DFT code (576 atoms): 61 s on one H200.", "r²SCAN relaxation of the host alone in the perfect supercell, with a search for lower electronic states, in our DFT code (576 atoms): 359 s on 32 vCPUs (AMD EPYC).", "r²SCAN relaxation of the defect in the perfect supercell, with a search for lower electronic states, in our DFT code, 4 runs (576 atoms): 476 to 1,171 s each on 32 vCPUs (AMD EPYC).", "HSE06 single point of the defect in the perfect supercell, with a search for lower electronic states, in our DFT code (576 atoms): 49 s on one H100.", "HSE06 single point of the host alone in the perfect supercell, with a search for lower electronic states, in our DFT code (576 atoms): 46 s on one H200.", "dielectric-dependent r²SCAN hybrid single point of the defect in the perfect supercell, with a search for lower electronic states, in our DFT code (576 atoms): 64 s on one H100.", "dielectric-dependent r²SCAN hybrid single point of the host alone in the perfect supercell, with a search for lower electronic states, in our DFT code (576 atoms): 62 s on one H200."]}